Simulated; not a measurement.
{"formula": "Au2SnF8", "space_group": "P-1", "property": "Seebeck coefficient against doping and temperature", "of": {"carriers": "holes"}, "method": {"name": "Boltzmann equation at a constant relaxation time, on r²SCAN's bands with spin–orbit coupling and without rVV10", "program": "The DFT code and BoltzTraP2 26.3.1", "known_error": "In our only tests with gaps over 1 eV in r²SCAN, on three oxides and TiCoSb, whose gaps reach 2.2 eV, it fell short of all 14 measured coefficients, typically by a third."}, "notes": ["BoltzTraP2 interpolated the bands from 276 k-points that symmetry leaves distinct, and misses further points near the edges by about 1 meV.", "Each mass is that of one parabolic band with as many holes and the same conductivity or Seebeck coefficient.", "The values without an axis are for grains of all orientations side by side. In so low a symmetry the axes are the conductivity's principal ones, which are found anew at each doping and temperature.", "While one sign of carrier conducts, the coefficient depends on how the relaxation time changes with energy, and not on its length. The second set of values has scattering in proportion to the density of states, which in doped crystals missed measurements by more, nearly always falling short, and sometimes had the wrong sign.", "Doping only moves the Fermi level in the static crystal's bands, which is crude at 10²¹ per cm³. Phonon drag and polarons are left out, and whether the crystal can be so doped or so heated isn't calculated.", "The remaining notes are on the crystal's structure and ground state.", "In our tests on compounds of Rh, Ir, Pd, Pt or Au with oxygen or a halogen, the gap in r²SCAN+rVV10 was typically 30 to 50% narrower than HSE06's, which may itself be too wide.", "With spin–orbit coupling a gap in r²SCAN+rVV10 is usually too narrow, so it needn't be nearer the real one than the gap without."], "caution": "Some of these results are doubtful; see the notes after them.", "structure": {"cell": {"a": 5.031, "b": 5.659, "c": 6.012, "alpha": 93.97, "beta": 107.46, "gamma": 104.01}, "sites": [["Au", "2i", 0.244, 0.6529, 0.582], ["Sn", "1a", 0, 0, 0], ["F", "2i", 0.1958, 0.7604, 0.8882], ["F", "2i", 0.2004, 0.2379, 0.8541], ["F", "2i", 0.3128, 0.5629, 0.2979], ["F", "2i", 0.3355, 0.0833, 0.3023]], "relaxed_in": "r²SCAN+rVV10", "starting_structure": "a calculated one from the Alexandria database"}, "values": {"net_doping_per_cm3": [1e+18, 1e+19, 1e+20, 1e+21], "seebeck_coefficient_microvolt_per_K": {"300 K": [831, 632, 434, 234], "600 K": [884, 686, 488, 289], "900 K": [868, 708, 510, 311]}, "seebeck_coefficient_with_scattering_by_density_of_states_microvolt_per_K": {"300 K": [819, 621, 423, 233], "600 K": [903, 704, 506, 309], "900 K": [844, 724, 526, 327]}, "seebeck_coefficient_by_axis_microvolt_per_K": {"best conducting": {"300 K": [827, 629, 430, 232], "600 K": [887, 688, 490, 292], "900 K": [899, 710, 511, 312]}, "second": {"300 K": [838, 639, 441, 240], "600 K": [889, 691, 492, 294], "900 K": [833, 716, 518, 320]}, "third": {"300 K": [831, 633, 434, 233], "600 K": [871, 673, 474, 275], "900 K": [834, 689, 491, 291]}}, "conductivity_over_relaxation_time_1e18_per_ohm_m_s": {"300 K": [0.00079, 0.0079, 0.078, 0.73], "600 K": [0.00053, 0.0053, 0.052, 0.51], "900 K": [0.00044, 0.0043, 0.043, 0.43]}, "conductivity_over_relaxation_time_by_axis_1e18_per_ohm_m_s": {"best conducting": {"300 K": [0.0012, 0.012, 0.12, 1.1], "600 K": [0.00083, 0.0083, 0.083, 0.8], "900 K": [0.0007, 0.0069, 0.069, 0.68]}, "second": {"300 K": [0.00063, 0.0063, 0.062, 0.59], "600 K": [0.00044, 0.0044, 0.043, 0.42], "900 K": [0.00039, 0.0037, 0.037, 0.37]}, "third": {"300 K": [0.00049, 0.0049, 0.049, 0.46], "600 K": [0.00031, 0.0031, 0.031, 0.3], "900 K": [0.00025, 0.0024, 0.024, 0.23]}}, "undoped_seebeck_coefficient_microvolt_per_K": {"900 K": -816}, "undoped_seebeck_coefficient_with_scattering_by_density_of_states_microvolt_per_K": {"900 K": -943}, "undoped_seebeck_coefficient_by_axis_microvolt_per_K": {"best conducting": {"900 K": -990}, "second": {"900 K": -305}, "third": {"900 K": -66}}, "undoped_conductivity_over_relaxation_time_1e18_per_ohm_m_s": {"900 K": 0.00018}, "undoped_conductivity_over_relaxation_time_by_axis_1e18_per_ohm_m_s": {"best conducting": {"900 K": 0.00042}, "second": {"900 K": 9.6e-05}, "third": {"900 K": 3.1e-05}}, "undoped_carriers_of_each_sign_per_cm3": {"900 K": 4.8e+16}, "fermi_level_below_the_valence_band_top_eV": {"300 K": [-0.21, -0.15, -0.09, -0.02], "600 K": [-0.45, -0.33, -0.21, -0.09], "900 K": [-0.71, -0.53, -0.35, -0.17]}, "conductivity_mass_in_electron_masses": {"300 K": [36, 36, 36, 38], "600 K": [54, 54, 54, 55], "900 K": [65, 65, 65, 66]}, "seebeck_mass_in_electron_masses": {"300 K": [14, 14, 14, 13], "600 K": [10, 10, 10, 10], "900 K": [8.2, 8.2, 8.1, 8.0]}, "highest_power_factor_over_relaxation_time_1e10_W_per_m_K2_s": {"300 K": 4.0, "600 K": 4.3, "900 K": 4.1}, "doping_at_that_power_factor_per_cm3": {"300 K": 1e+21, "600 K": 1e+21, "900 K": 1e+21}, "seebeck_coefficient_at_that_power_factor_microvolt_per_K": {"300 K": 234, "600 K": 289, "900 K": 311}, "gap_of_these_bands_eV": 1.81}, "ground_state": {"method": "r²SCAN+rVV10", "program": "dft", "energy_above_hull_meV_per_atom": 23, "magnetic_order": "none"}, "notes_on_the_results": {"notes": ["The undoped crystal's own electrons and holes change the coefficient by 10 μV/K or more up to 10¹⁸ per cm³ at 900 K, and the second set's often at heavier doping and lower temperature too. Those values hang on the gap, and on giving electrons and holes the same relaxation time. r²SCAN usually makes a gap too narrow. HSE06 gives these bands a gap of 3.03 eV.", "The holes are so heavy that they may hop rather than move in bands, which the calculation assumes.", "The bands have a gap of 1.81 eV, against a gap of 1.93 eV without spin–orbit coupling.", "Within 0.3 eV of their top, the valence bands have maxima at the zone-boundary point k = (0, 0.5, −0.5) (one valley), at the zone-boundary point k = (0.5, 0, −0.5) (one valley, 0.09 eV lower) and at the zone-boundary point k = (0, 0.5, −0.5) (one valley, 0.19 eV lower). Here k is in the reciprocal axes of the conventional cell. Valleys with a barrier of under 15 meV between them count as one.", "The undoped values hang on the gap, and the coefficient above all on the assumption that electrons and holes have the same relaxation time. At 900 K they hold only for a perfect crystal, since a real one's defects can outnumber so few carriers. At 900 K the coefficient can be tens of μV/K off, since the sums count no state over 18 kT from the Fermi level. At 300 and 600 K the gap is too wide for the sums to give them.", "The highest power factor is sought among the dopings of 10¹⁷ to 10²¹ per cm³ that give the coefficient the carriers' own sign, and leave the Fermi level within 0.5 eV of the gap. At 300, 600 and 900 K it is still rising at one of those limits."]}, "run_times": {"this_property": ["r²SCAN single point (11 atoms, 72 k-points): 12 s on 4 vCPUs (AMD EPYC).", "r²SCAN single point (11 atoms, 280 k-points): 9 s on 16 vCPUs (AMD EPYC).", "r²SCAN single point with band energies (11 atoms, 72 k-points, bands at 246 k-points): 6 s on 16 vCPUs (AMD EPYC).", "r²SCAN single point with band energies, 2 runs (11 atoms, 72 k-points): 10 s (bands at 15 k-points) and 13 s (bands at 30 k-points) on 4 vCPUs (Intel Xeon).", "r²SCAN+SOC single point with band energies, 2 runs (11 atoms, 72 k-points): 22 s (bands at 141 k-points) and 25 s (bands at 175 k-points) on 16 vCPUs.", "BoltzTraP2, band interpolation and Boltzmann transport (11 atoms, 7 bands, 276 irreducible k-points): 5 s on 4 vCPUs (AMD EPYC).", "BoltzTraP2, band interpolation and search for valleys (11 atoms, 7 bands, 276 irreducible k-points): 3 s on 4 vCPUs (AMD EPYC).", "Together these used 19 vCPU-minutes."]}}